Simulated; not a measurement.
{"formula": "HgCrO4", "space_group": "P2_1/c", "property": "band gap", "method": {"name": "HSE06, without phonons or spin–orbit coupling, but for the values that name the coupling", "program": "dft", "known_error": "We have no test on chromates, and in our tests on 35 oxides of other early transition metals with wide gaps, HSE06 lay 1.0 eV above the measured edge of absorption on average."}, "notes": ["The chromate ion also absorbs light below this gap, by an excitation within the ion, so the gap is no edge of absorption.", "The change that spin–orbit coupling makes to the gap is from HSE06 made self-consistent with it.", "Coordinates of k are in the reciprocal axes of the conventional cell."], "structure": {"cell": {"a": 5.502, "b": 8.553, "c": 8.868, "beta": 123.84}, "sites": [["Hg", "4e", 0.0898, 0.0376, 0.3372], ["Cr", "4e", 0.386, 0.6885, 0.6628], ["O", "4e", 0.1991, 0.6417, 0.1083], ["O", "4e", 0.2294, 0.5723, 0.4929], ["O", "4e", 0.2819, 0.2212, 0.7782], ["O", "4e", 0.4003, 0.6089, 0.841]], "relaxed_in": "r²SCAN", "starting_structure": "a calculated one from the Materials Project"}, "values": {"band_gap_eV": 3.0, "gap_type": "direct", "valence_top_at": "zone-boundary point k = (0.5, 0, 0)", "conduction_bottom_at": "zone-boundary point k = (0.5, 0, 0)", "least_direct_gap_eV": 3.0, "band_gap_with_spin_orbit_eV": 2.94, "least_direct_gap_with_spin_orbit_eV": 2.94}, "ground_state": {"method": "r²SCAN", "program": "dft", "energy_above_hull_meV_per_atom": 0, "band_gap_eV": 2.01, "band_gap_with_spin_orbit_eV": 1.95, "magnetic_order": "none"}, "run_times": {"this_property": ["HSE06 single point with band energies, 2 runs (24 atoms): 16 s (12 k-points, bands at 2 k-points) and 33 s (36 k-points, bands at 7 k-points) on 16 vCPUs (AMD EPYC).", "HSE06+SOC single point with band energies (24 atoms, 12 k-points, bands at 2 k-points): 74 s on 32 vCPUs (AMD EPYC).", "Together these used 53 vCPU-minutes."]}}